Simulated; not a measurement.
{"formula": "RbTlWBr6", "space_group": "P-31c", "property": "Bader charges", "method": {"name": "r²SCAN+U+rVV10 (U = 3 eV on W), with Bader's analysis of the density", "program": "our DFT code", "known_error": "In our tests on over 100 crystals, our DFT code's and VASP's mean charges of an element differed by 0.01 e in the median, and by about 0.3 e at most, in perchlorates, where our DFT code's match a calculation with all the electrons."}, "notes": ["A Bader charge is not an oxidation state: in a salt it's usually smaller, and in an alloy it also counts how the atoms share the space.", "Our own script averages the atoms' charges, and gives any maximum of the density on a bond between two like atoms of a non-metal or metalloid to those atoms.", "The values leave out spin–orbit coupling.", "The remaining notes are on the crystal's structure and ground state.", "The magnetic orders were compared without spin–orbit coupling, which is strong on W, and can change which is lowest.", "r²SCAN+U+rVV10 can choose the wrong magnetic order, or give one to a crystal that really has none."], "caution": "The crystal's structure or ground state is in some doubt; see the notes after the results.", "structure": {"cell": {"a": 7.915, "c": 12.195}, "sites": [["Rb", "2b", 0, 0, 0], ["Tl", "2c", "1/3", "2/3", 0.25], ["W", "2d", "2/3", "1/3", 0.25], ["Br", "12i", 0.068, 0.4059, 0.6284]], "relaxed_in": "r²SCAN+U+rVV10 (U = 3 eV on W)", "starting_structure": "a calculated one from the Alexandria database"}, "values": {"mean_charges_e": {"Rb": 0.86, "Tl": 0.72, "W": 1.86, "Br": -0.57}, "mean_basin_volumes_Å3": {"Rb": 29.3, "Tl": 34.4, "W": 14.5, "Br": 39.6}}, "ground_state": {"method": "r²SCAN+U+rVV10", "program": "our DFT code", "energy_above_hull_meV_per_atom": 97, "magnetic_order": "ferromagnetic"}, "notes_on_the_results": {"notes": ["The basins leave out 5% of the cell, where the density is under 0.001 electrons per bohr³.", "The remaining notes are on the crystal's structure and ground state.", "The gap in r²SCAN+U+rVV10 may be too narrow, but a U on Mo or W can also open a gap in a crystal that is really a metal."]}, "run_times": {"this_property": ["Our DFT code, r²SCAN+U+rVV10 single point with Bader charges (18 atoms, 108 k-points, spin-polarised): 2.2 min on 16 vCPUs (Intel Xeon)."]}}